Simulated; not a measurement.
{"formula": "NiS2", "space_group": "Pa-3", "property": "the gap and the moments in a hybrid functional", "method": {"name": "a repeat of a hybrid functional, starting from the crystal as relaxed in r²SCAN", "program": "VASP 6.6.1; our DFT code", "settings": {"hybrid": "HSE06"}, "the_first_calculation_was_run_in": "HSE06", "as_run": ["HSE06 couldn't be repeated in VASP. The electrons settled in another state on a coarse k-mesh in HSE06. There our DFT code itself has no gap, and VASP a gap of 2.28 eV."], "the_first_calculation_in_general": "Bands and any moments are made self-consistent in the hybrid from the ground state's magnetic order, with atoms held and without spin–orbit coupling. The less a crystal screens, the more exact exchange it needs. In our tests against 125 nonmagnetic solids' measured gaps, HSE06 was mostly nearer where PBE0 gave under 5 eV, which averaged 0.5 too wide. PBE0 was nearer above. Beyond 6.5 eV both fell short. Our DFT code gives the levels and the moments, and our own scripts find the band edges among them."}, "structure": {"cell": {"a": 5.695}, "sites": [["Ni", "4a", 0, 0, 0], ["S", "8c", 0.3953, 0.3953, 0.3953]], "relaxed_in": "r²SCAN", "starting_structure": "a measured one from the Crystallography Open Database"}, "values": {}, "notes_on_the_results": {"notes": ["HSE06 couldn't be repeated in VASP. The electrons settled in another state on a coarse k-mesh in HSE06. There our DFT code itself has no gap, and VASP a gap of 2.28 eV."]}, "run_times": {"this_calculation": ["Our DFT code, HSE06 single point with band energies (24 atoms, 1 k-point, bands at 3 k-points, spin-polarised): 1.9 min on 16 vCPUs (AMD EPYC)."]}}